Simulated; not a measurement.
{"formula": "Na3Cr4F12", "space_group": "R-3", "property": "electric field gradients and quadrupole couplings", "method": {"name": "r²SCAN+U (U = 1 eV on Cr)", "program": "dft", "known_error": "In our tests on 74 crystals, none a known magnet or with a U, 83 quadrupole couplings lay typically 10% from the measured ones, but small ones can be far off, and in four salts with nearly degenerate d orbitals Fe's Mössbauer splittings were mostly 1.6 to 3 times too large."}, "notes": ["The gradients are for atoms at rest. Vzz is the tensor's principal value of largest size. A coupling is the size of eQVzz/h, for the isotope's tabulated quadrupole moment Q (Stone, IAEA, INDC(NDS)-0833, 2021). A site's number counts its element's sites in the structure's order.", "The gradients are those of the magnetic state, whose order, uneven filling of the orbitals or slight distortion can give a site a gradient or an asymmetry that the structure's symmetry forbids. Where it makes a site's atoms differ, the largest is given. An NQR line leaves out the hyperfine field of that order, which would split it.", "The remaining notes are on the crystal's structure and ground state.", "In our tests on five chlorides and bromides, the gap in r²SCAN with a U was up to 1.5 eV too narrow. We have tested no fluoride, whose gap may be several eV too narrow.", "r²SCAN+U can choose the wrong magnetic order, or give one to a crystal that really has none."], "caution": "The crystal's structure or ground state is in some doubt; see the notes after the results.", "values": {"sites": {"Na": {"Vzz_1e21_V_per_m2": 1.85, "asymmetry": 0.53, "Vzz_axis": "at 90° to its shortest bond (to F)", "isotope": "23Na", "quadrupole_coupling_size_MHz": 4.65, "highest_NQR_line_MHz": 2.43}, "Cr1": {"Vzz_1e21_V_per_m2": 0.3, "asymmetry": 0.0, "isotope": "53Cr", "quadrupole_coupling_size_MHz": 1.1, "highest_NQR_line_MHz": 0.549}, "Cr2": {"Vzz_1e21_V_per_m2": 8.71, "asymmetry": 0.51, "isotope": "53Cr", "quadrupole_coupling_size_MHz": 31.6, "highest_NQR_line_MHz": 16.5}, "F1": {"Vzz_1e21_V_per_m2": 9.1, "asymmetry": 0.19}, "F2": {"Vzz_1e21_V_per_m2": 7.92, "asymmetry": 0.19}}}, "structure": {"cell": {"a": 11.144, "c": 6.915}, "sites": [["Na", "9d", 0.5, 0, 0.5], ["Cr", "3a", 0, 0, 0], ["Cr", "9e", 0.5, 0, 0], ["F", "18f", 0.028, 0.1561, 0.1552], ["F", "18f", 0.036, 0.2793, 0.5527]], "relaxed_in": "r²SCAN+U (U = 1 eV on Cr)", "starting_structure": "a calculated one from the Alexandria database"}, "ground_state": {"method": "r²SCAN+U", "program": "dft", "energy_above_hull_meV_per_atom": 49, "magnetic_order": "ferromagnetic"}, "notes_on_the_results": {"notes": ["The remaining notes are on the crystal's structure and ground state.", "The lowest calculated mixture of competing phases rests on the fitted energy of Cr, with which that metal's compounds are usually off by 0.1 eV for each of its atoms, and seldom by over 0.3. Alloys and other metal-rich compounds of Cr are left out in r²SCAN+U, and one of them might lower the mixture.", "The electrons with a U may settle in several states, and this is the lowest that a search found in this cell."]}, "run_times": {"this_property": ["r²SCAN+U single point with electric field gradients (19 atoms, 256 k-points, spin-polarised): 43 s on 16 vCPUs (Intel Xeon)."]}}